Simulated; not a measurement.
{"formula": "Ba2Nb2O7", "space_group": "C2/m", "property": "lattice thermal conductivity", "of": {"temperature_K": 600}, "method": {"name": "the phonons' Boltzmann equation with three-phonon, four-phonon and isotope scattering, and wave-like tunnelling between branches, on forces from r²SCAN", "program": "The DFT code, phono3py 4.13 and FourPhonon 1.3, with our own scripts for the force constants", "known_error": "In our tests near 300 K, some in PBEsol, crystals that were too anharmonic for this method or had imaginary modes came out at 0.3 to 4 times the measured value."}, "notes": ["The crystal is taken as perfectly ordered, and any mixing of its elements on one kind of site, as in a solid solution, would usually lower the conductivity, and greatly if their masses differ widely.", "Wavevectors q are in the reciprocal axes of the conventional cell. After ≡ comes the shortest equivalent one.", "The remaining notes are on the crystal's structure and ground state.", "In a wide-gap oxide of Ti, V, Nb, Ta, Mo or W, the gap in r²SCAN is typically 0 to 15% below the measured edge of absorption, by our tests."], "caution": "Some of these results are doubtful; see the notes after them.", "structure": {"cell": {"a": 8, "b": 10.5, "c": 5.454, "beta": 101.44}, "sites": [["Ba", "4g", 0, 0.3024, 0], ["Nb", "4i", 0.2239, 0, 0.4161], ["O", "2c", 0, 0, 0.5], ["O", "4i", 0.3845, 0, 0.7057], ["O", "8j", 0.2411, 0.1432, 0.2315]], "relaxed_in": "r²SCAN", "starting_structure": "a calculated one from the Alexandria database"}, "values": {"conductivity_W_per_m_K": null}, "ground_state": {"method": "r²SCAN", "program": "dft", "energy_above_hull_meV_per_atom": 105, "magnetic_order": "none"}, "notes_on_the_results": {"notes": ["The conductivity isn't settled, since at 600 K the calculated widths of its phonons are on average 12.3% of their frequencies, and we trust this perturbation theory only up to 8%. Without four-phonon scattering, whose calculated rates are unsure once they are so high, the mean width would be 6.9%. The fitted force constants give no imaginary phonon.", "The solution itself came to 1.14 W/(m K), as a mean over directions. That and the figures below may be far off, and count as no values. In our tests, crystals that were too anharmonic mostly came out at 0.4 to 0.9 times their measured conductivities, but CuI at 4 times. The force constants were fitted to the forces in 128 randomly displaced supercells, with Born charges found by perturbation theory with r²SCAN.", "By direction, the solution came to 1.52 W/(m K) along a, 0.93 along b and 1.02 along c, and its principal values are 0.93, 0.97 and 1.53. The lowest lies along b.", "The heat capacity is 1.89 MJ/(m³ K). In displacements as large as classical thermal motion's, the cubic forces are 22% of the harmonic ones. The strongest bonds set that figure, which says little of a loosely held atom. Over all the modes, most of which carry little heat, the phonons' widths are on average 12.3% of their frequencies, and would be 6.9% without four-phonon scattering. Four-phonon collisions make 39% of the scattering of those that carry the heat.", "Half of the heat is carried by phonons below 37 cm⁻¹, and nine tenths below 276, in a spectrum that reaches 900 and whose widest gap runs from 397 to 699. Half is carried by free paths of over 4.4 nm, in modes that hold 1.5% of the heat capacity. Half is carried by phonons that are faster than 2.4 km/s, and half by those that live longer than 1.9 ps. These medians follow whichever modes still carry the heat, so more scattering can raise them.", "By frequency, in steps of 100 cm⁻¹ from zero, the shares of the heat are 79, 9, 4, 3, 0, 0, 0 and 3%, with 2% above 800. By branch, counted from the lowest at each wavevector, the first 6 carry 26, 30, 12, 2, 3 and 3%, and the other 27 together 24%.", "These are the 8 modes with the largest shares of the heat on this mesh of 770 wavevectors, each with its number of equivalent wavevectors, its frequency, speed and lifetime, and their joint share: branch 2 at q = (0, 1/5, 1/11), ×4, 18 cm⁻¹, 3.8 km/s, 9.5 ps, 3.0%; branch 2 at q = (0, 0, 1/11), ×2, 14 cm⁻¹, 3.4 km/s, 19 ps, 2.5%; branch 2 at q = (0, 1/5, 0), ×2, 19 cm⁻¹, 2.9 km/s, 18 ps, 2.2%; branch 1 at q = (0, 1/5, 1/11), ×4, 11 cm⁻¹, 2.1 km/s, 19 ps, 1.8%; branch 2 at q = (1/7, 1/5, 0), ×4, 22 cm⁻¹, 3.5 km/s, 5.8 ps, 1.6%; branch 3 at q = (0, 0, 1/11), ×2, 22 cm⁻¹, 4.0 km/s, 8.2 ps, 1.6%; branch 3 at q = (0, 1/5, 0), ×2, 24 cm⁻¹, 3.6 km/s, 8.0 ps, 1.5%; branch 2 at q = (1/7, 0, 0), ×2, 17 cm⁻¹, 2.7 km/s, 15 ps, 1.4%. The modes nearest Γ also stand for the longer waves that the mesh misses, so their shares, and those of the lowest frequencies, depend on the mesh. The four-phonon rates are sampled at random, so the lifetime and share of a mode that is scattered mostly that way can be far off.", "It would be 52% higher without four-phonon scattering, the same with one isotope of each element, and the same by relaxation times, which treat every collision as resisting the flow. Tunnelling between modes gives 40% of it, or 0.46 W/(m K), which is left out of the shares of the heat above. Our own correction for the longest sound waves, which phono3py's mesh samples poorly, gives 7% of the conductivity. In grains of 100 nm, whose walls scatter every phonon, it is 1.07 W/(m K), or 94% as much. Of the heat in those grains, tunnelling aside, half is carried below 41 cm⁻¹ and nine tenths below 288, and the lowest three branches carry 65%. With the bulk crystal's tunnelling, the conductivity within such a grain is 1.44 W/(m K) along a, 0.87 along b and 0.95 along c. Tunnelling isn't calculated again for the mean values without four-phonon scattering, with one isotope of each element and in grains, but is held at 0.46 W/(m K).", "By the fitted force constants, the lowest optical mode at Γ is 56 cm⁻¹, with 83% of its kinetic energy on Ba; and the lowest mode of the waves that double the cell, at q = (1, 0, 1/2) ≡ (0, 1, 1/2), is 16 cm⁻¹, with 55% of its kinetic energy on Ba, 29% on Nb and 17% on O. Under 40 cm⁻¹ the fit can be off by tens of cm⁻¹, and can hide a weak instability.", "At 600 K its phonons are strongly damped. Heat then also shifts their frequencies, which is left out, and can change the value by a third or more.", "A separate calculation of its harmonic spectrum, by frozen waves, found no imaginary mode at its own wavevectors.", "The remaining notes are on the crystal's structure and ground state.", "Another structure of this formula, one built by analogy with a form of Sr₂Nb₂O₇, in space group Cmc2_1, lies 95 meV per atom below the crystal."]}, "run_times": {"this_property": ["Drawing of randomly displaced supercells: 2 s on 4 vCPUs (Intel Xeon).", "r²SCAN single point, 110 runs: from 10 s (33 atoms, 4 k-points) to 53 s (55 atoms, 4 k-points) on 4 vCPUs (AMD EPYC), summing to 42 min.", "r²SCAN single point, 22 runs: from 7 s to 34 s (both of those: 55 atoms, 6 k-points) on 16 vCPUs (AMD EPYC), summing to 5.0 min.", "r²SCAN DFPT permittivity and Born charges with their ground state (11 atoms, 48 k-points, further k-points of its own for the field's response): 14 s on 16 vCPUs (AMD EPYC).", "phono3py and FourPhonon, phonon Boltzmann transport with three-phonon scattering and randomly sampled four-phonon processes, after a fit of force constants to given forces (11 atoms, 770 three-phonon q-points): 6.6 min on 16 vCPUs (AMD EPYC).", "Together these used 6.0 vCPU-hours."]}}